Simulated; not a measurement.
{"formula": "LaIr2SnP", "space_group": "P4/nmm", "property": "optical response and colour of a metal", "method": {"name": "r²SCAN", "program": "dft", "known_error": "In our tests on 21 metals, its reflectance near 633 nm missed the measured one by 4 percentage points in the median, but by 19 to 28 in copper, TiN and AuAl₂, and in an earlier test by 38 in VN."}, "notes": ["The spectrum is that of independent particles, without local fields or spin–orbit coupling. The free electrons' damping isn't calculated, but taken as 0.1 eV. The transitions between bands are smeared by 0.1 eV, and their lifetimes, which would smooth peaks and dips, are left out.", "A reflectance is a flat surface's at normal incidence, and the colour is that of its mirror reflection in daylight. They and ε are means over polarisations. The film is free-standing and has that mean ε, and the sunlight is AM1.5G. The sphere is far smaller than the wavelength, and a value for a range is a mean over photon energy.", "r²SCAN misplaces the f levels of La, so the transitions from or to them are unreliable.", "The lowest plasmon is taken as the first energy at which ε₁ rises through zero with an ε₂ under 2, or under 5 if that zero is sharp. The strongest peak of energy loss can lie far higher. Over 8 eV ε₁ often grazes zero, so the plasmon can be many eV wide, and another zero could have counted. Its energy hasn't been tested against measurement."], "structure": {"origin_choice": 2, "cell": {"a": 4.403, "c": 10.144}, "sites": [["La", "2c", 0.25, 0.25, 0.275], ["Ir", "2a", 0.75, 0.25, 0], ["Ir", "2c", 0.25, 0.25, 0.593], ["Sn", "2c", 0.25, 0.25, 0.8584], ["P", "2b", 0.75, 0.25, 0.5]], "relaxed_in": "r²SCAN", "starting_structure": "a calculated one from the Open Quantum Materials Database"}, "values": {"unscreened_plasma_energy_of_free_electrons_eV": 3.62, "least_unscreened_plasma_energy_over_polarisations_eV": 2.47, "polarisation_of_plasmon_and_onset": "across c", "lowest_plasmon_eV": 16.46, "interband_onset_eV": null, "reflectance_percent": {"450 nm": 43, "550 nm": 41, "633 nm": 43, "650 nm": 43}, "permittivity_at_633_nm": {"ε1": 3.9, "ε2": 13}, "interband_ε2": {"0.5 eV": 33, "0.75 eV": 26, "1 eV": 27, "1.25 eV": 25, "1.5 eV": 17, "2 eV": 13, "3 eV": 13, "5 eV": 9.2}, "colour_CIELAB": {"L*": 71, "a*": 3, "b*": -1, "C*": 3}, "sunlight_absorbed_by_an_opaque_piece_percent": 50, "daylight_through_a_10_nm_film_percent": 34, "width_of_hyperbolic_range_eV": 0.0, "absorption_of_a_small_sphere_in_water_um2_per_um3": {"400 to 700 nm": 14, "700 to 1350 nm": 6.9}, "mean_interband_ε2_from_800_to_2500_nm": 26}, "ground_state": {"method": "r²SCAN", "program": "dft", "energy_above_hull_meV_per_atom": 8, "magnetic_order": "none"}, "notes_on_the_results": {"notes": ["The free electrons' plasma energy is 3.62 eV (4.1 across c and 2.5 along c). The plasmon is given for light polarised across c, where the crystal conducts best. That polarisation's ε₁ first rises through zero at 0.92 eV, but with an ε₂ of 23 that is too damped to count as a plasmon. The lowest zero that is sharp, or has little loss, is the plasmon at 16.46 eV.", "For light polarised across c, the ε₂ of the transitions between bands is already over 1 at 0.3 eV, the lowest energy that is looked at, so no onset is given. A clear window, in which it stays under 1 just above the plasmon, is looked for only where the plasmon lies under 5 eV.", "At 633 nm, by axis, ε is 2.5 + 15i across c and 6.7 + 9.5i along c. Depending on the polarisation, it reflects 47% across c and 35% along c, a contrast of 11 points by the unrounded values.", "The absorption of a small sphere of it in water has no strong, clear peak between 0.5 and 5 eV, but rises to 43 μm² per μm³ by 5 eV. The sphere's plasmon needs ε₁ near −3.5 and a small ε₂.", "From 0.46 eV to 0.92 eV, ε₁ is negative for one polarisation and positive for another, and that is the widest of several such stretches. But to count as hyperbolic it has to be larger in size than ε₂ in both, and no such range is 0.05 eV wide. Within that stretch it comes nearest at 0.77 eV, where ε is −10 + 26i across c and 12 + 32i along c."]}, "run_times": {"this_property": ["r²SCAN single point with independent-particle optics (10 atoms, 294 k-points, 147-point k-mesh for the optics, 167 bands, k·p interpolation between the k-points): 84 s on 4 vCPUs (AMD EPYC)."]}}